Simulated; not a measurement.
{"formula": "Hf4GeC2Bi", "space_group": "P-6m2", "property": "relaxed structure and formation energy", "method": {"name": "r²SCAN", "program": "dft", "known_error": "On alloys and other crystals with few anions or none in our tests, it missed measured formation enthalpies by 0.05 eV per atom and volumes by 1.5% on average. Its competing phases and elements may have used any of our builds. Put on one zero, their energies agreed within 0.13 meV per atom in nine of ten, but about one magnetic run in fifty ended in another state."}, "notes": ["A learned potential took the relaxation's first steps, and DFT finished it. No distortion of lower symmetry was looked for, except any that an order of spins or orbitals brings, so the crystal may be unstable against one.", "The values with spin–orbit coupling rest on a further run, with no atom moved. All the others leave it out.", "The hull is built from a list of measured and predicted phases of these elements, in the same method. Most of those were relaxed by a learned potential and then loosely by DFT, which in a few left the potential's cell as it was.", "In our tests the cohesive energies of 22 transition metals missed by 0.4 eV per atom on average, and a compound carries its elements' errors in proportion.", "Without spin–orbit coupling, which lowers free atoms of Tl, Pb, Bi and Po, the cohesive energy is too high.", "The states at the Fermi level are averaged over about 0.1 eV.", "A label such as Hf1 counts that element's sites, in the structure's order.", "Our list of phases has no other structure of this formula, so none was compared."], "values": {"formation_energy_eV_per_atom": -0.757, "energy_above_hull_meV_per_atom": 90, "cohesive_energy_eV_per_atom": 6.61, "band_gap_eV": 0.0, "states_at_fermi_level_per_eV_per_atom": 0.4, "unenhanced_sommerfeld_coefficient_mJ_per_K2_per_mol_of_atoms": 0.93, "density_g_per_cm3": 12.46, "volume_Å3_per_atom": 16.98, "magnetic_order": "none", "formation_energy_with_spin_orbit_eV_per_atom": -0.748, "band_gap_with_spin_orbit_eV": 0.0, "states_at_fermi_level_with_spin_orbit_per_eV_per_atom": 0.42, "dimensions_of_bonding": 3, "is_polar": false, "nearest_neighbours_Å": {"Hf–C": 2.28, "Hf–Ge": 2.85, "Hf–Bi": 3.1}, "neighbours": {"Hf1": "3 C at 2.28 Å, 3 Bi at 3.10 Å and 9 Hf (3 at 3.11 and 6 at 3.36 Å)", "Hf2": "3 C at 2.30 Å, 3 Ge at 2.85 Å and 9 Hf (3 at 3.11 and 6 at 3.36 Å)", "Ge": "6 Hf at 2.85 Å [distorted trigonal prism]", "C": "6 Hf (3 at 2.28 and 3 at 2.30 Å) [CHf₆ octahedron, angles 85 to 95°]", "Bi": "6 Hf at 3.10 Å and 6 Bi at 3.36 Å [anticuboctahedron]"}, "shortest_distances_of_other_pairs_Å": {"Ge–Ge": 3.36}, "lowest_mixture_of_other_formulas": [{"formula": "Hf6GeC4", "space_group": "Cmcm", "share_of_atoms": 0.344, "formation_energy_eV_per_atom": -1.002, "structure_is_by_analogy": true}, {"formula": "Hf2CBi2", "space_group": "R-3m", "share_of_atoms": 0.312, "formation_energy_eV_per_atom": -0.621, "structure_is_from": "Alexandria"}, {"formula": "Hf5Ge3C", "space_group": "P6_3/mcm", "share_of_atoms": 0.281, "formation_energy_eV_per_atom": -0.856, "structure_is_by_analogy": true}, {"formula": "HfC", "space_group": "Fm-3m", "share_of_atoms": 0.062, "formation_energy_eV_per_atom": -1.086, "structure_is_from": "the Materials Project"}], "energy_above_that_mixture_meV_per_atom": 90}, "structure": {"cell": {"a": 3.364, "c": 13.862}, "sites": [["Hf", "2g", 0, 0, 0.3253], ["Hf", "2h", "1/3", "2/3", 0.1505], ["Ge", "1a", 0, 0, 0], ["C", "2i", "2/3", "1/3", 0.2393], ["Bi", "1d", "1/3", "2/3", 0.5]], "relaxed_in": "r²SCAN", "before_relaxation": {"source": "a calculated one from the Open Quantum Materials Database", "space_group": "P-6m2", "cell": {"a": 3.361, "c": 14.029}, "sites": [["Hf", "2g", 0, 0, 0.3247], ["Hf", "2h", "1/3", "2/3", 0.1514], ["Ge", "1a", 0, 0, 0], ["C", "2i", "2/3", "1/3", 0.2393], ["Bi", "1d", "1/3", "2/3", 0.5]]}}, "notes_on_the_results": {"notes": ["Through its 3 C, each Hf shares edges with 3 Hf, and corners with 9 Hf (Hf–C–Hf 94 to 179°). That count leaves out Ge and Bi.", "The formation energy is relative to hcp Hf, diamond Ge, graphite and rhombohedral Bi.", "No lower state came from starting with parallel spins."]}, "run_times": {"relaxation_and_ground_state": ["The learned potential PET-MAD, first guess at the structure, which DFT may not use (8 atoms): 11 s on 4 vCPUs (AMD EPYC).", "r²SCAN single point, 5 runs (8 atoms): from 11 s (363 k-points, light settings) to 24 s (900 k-points) on 4 vCPUs (AMD EPYC), summing to 89 s.", "r²SCAN relaxation (8 atoms, 363 k-points, 5 steps): 23 s on 4 vCPUs (AMD EPYC).", "r²SCAN relaxation (8 atoms, 900 k-points, 4 steps): 14 s on 16 vCPUs (AMD EPYC).", "r²SCAN single point with band energies (8 atoms, 432 k-points, bands at 148 k-points): 30 s on 4 vCPUs (AMD EPYC).", "r²SCAN single point with density of states (8 atoms, 243 k-points, 1,944-point k-mesh for the density of states): 26 s on 4 vCPUs (AMD EPYC).", "r²SCAN+SOC single point with density of states (8 atoms, 243 k-points, 1,944-point k-mesh for the density of states): 28 s on 16 vCPUs (AMD EPYC).", "Together these used 23 vCPU-minutes."]}}